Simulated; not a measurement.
{"formula": "Rb2SiAs2", "space_group": "Ibam", "property": "shifts of the vibrations at Γ with pressure", "method": {"name": "harmonic modes at Γ, from force constants by displacements in r²SCAN+rVV10, in cells with 2% less and more volume, with the shape and atoms relaxed", "program": "The DFT code, with our own scripts for the modes and their slopes", "known_error": "In our tests on 14 insulators without moments, half of 62 measured slopes, all under 10 cm⁻¹ per GPa, were met within 0.4, and nine in ten within 1.1."}, "notes": ["A Grüneisen parameter is −d ln ν/d ln V, and a slope is that times the frequency over the bulk modulus, both at zero pressure and 0 K.", "In our tests, two codes' Grüneisen parameters differed by up to 0.15 for lines above 170 cm⁻¹, and mostly by up to 0.4 for those from 90 to 150, and none under 90 was compared. For a line near 90 cm⁻¹ that pressure softens fast, they were −5.9 and −4.4.", "Polar modes are taken at their transverse frequencies.", "The remaining notes are on the crystal's structure and ground state.", "The gap in r²SCAN+rVV10 is typically 20 to 30% too narrow, by our tests."], "caution": "Some of these results are doubtful; see the notes after them.", "structure": {"cell": {"a": 7.221, "b": 13.758, "c": 6.374}, "sites": [["Rb", "8j", 0.1618, 0.3549, 0], ["Si", "4a", 0, 0, 0.25], ["As", "8j", 0.162, 0.0966, 0]], "relaxed_in": "r²SCAN+rVV10", "starting_structure": "a calculated one from the Materials Project"}, "values": {"highest_mode_slope_cm-1_per_GPa": 9.1, "highest_mode_gruneisen_parameter": 0.5, "least_gruneisen_parameter_of_modes_from_50_cm-1": 0.2, "modes": [{"frequency_cm-1": 58, "symmetry": "B3g", "allowed_in": "Raman", "gruneisen_parameter": 0.9, "slope_cm-1_per_GPa": 2.3, "kinetic_energy_and_motion": "Rb 99%"}, {"frequency_cm-1": 59, "symmetry": "B1g", "allowed_in": "Raman", "gruneisen_parameter": 1.4, "slope_cm-1_per_GPa": 3.6, "kinetic_energy_and_motion": "Rb 60%, As 40%"}, {"frequency_cm-1": 60, "symmetry": "B3u", "allowed_in": "infrared", "gruneisen_parameter": 3.1, "slope_cm-1_per_GPa": 8.0, "kinetic_energy_and_motion": "Rb 89%"}, {"frequency_cm-1": 61, "symmetry": "Ag", "allowed_in": "Raman", "gruneisen_parameter": 0.3, "slope_cm-1_per_GPa": 0.9, "kinetic_energy_and_motion": "Rb 67%, As 33%"}, {"frequency_cm-1": 67, "symmetry": "B2u", "allowed_in": "infrared", "gruneisen_parameter": 1.9, "slope_cm-1_per_GPa": 5.3, "kinetic_energy_and_motion": "Rb 81%, As 18%"}, {"frequency_cm-1": 71, "symmetry": "Au", "allowed_in": "neither Raman nor infrared", "gruneisen_parameter": 1.2, "slope_cm-1_per_GPa": 3.9, "kinetic_energy_and_motion": "Rb 99%"}, {"frequency_cm-1": 72, "symmetry": "B1g", "allowed_in": "Raman", "gruneisen_parameter": 1.4, "slope_cm-1_per_GPa": 4.6, "kinetic_energy_and_motion": "Rb 57%, As 43%"}, {"frequency_cm-1": 76, "symmetry": "B2g", "allowed_in": "Raman", "gruneisen_parameter": 1.1, "slope_cm-1_per_GPa": 3.7, "kinetic_energy_and_motion": "Rb 99%"}, {"frequency_cm-1": 76, "symmetry": "B1u", "allowed_in": "infrared", "gruneisen_parameter": 1.3, "slope_cm-1_per_GPa": 4.4, "kinetic_energy_and_motion": "Rb 51%, As 41%"}, {"frequency_cm-1": 86, "symmetry": "B1g", "allowed_in": "Raman", "gruneisen_parameter": 2.1, "slope_cm-1_per_GPa": 8.0, "kinetic_energy_and_motion": "Rb 82%, As 17%"}, {"frequency_cm-1": 86, "symmetry": "Ag", "allowed_in": "Raman", "gruneisen_parameter": 1.6, "slope_cm-1_per_GPa": 6.0, "kinetic_energy_and_motion": "Rb 74%, As 26%"}, {"frequency_cm-1": 99, "symmetry": "B3u", "allowed_in": "infrared", "gruneisen_parameter": 1.6, "slope_cm-1_per_GPa": 6.7, "kinetic_energy_and_motion": "Rb 54%, As 45%"}, {"frequency_cm-1": 100, "symmetry": "B2u", "allowed_in": "infrared", "gruneisen_parameter": 1.2, "slope_cm-1_per_GPa": 5.4, "kinetic_energy_and_motion": "As 81%"}, {"frequency_cm-1": 101, "symmetry": "Ag", "allowed_in": "Raman", "gruneisen_parameter": 1.9, "slope_cm-1_per_GPa": 8.4, "kinetic_energy_and_motion": "Rb 59%, As 41%"}, {"frequency_cm-1": 112, "symmetry": "B2u", "allowed_in": "infrared", "gruneisen_parameter": 1.7, "slope_cm-1_per_GPa": 8.1, "kinetic_energy_and_motion": "Rb 60%, As 39%"}, {"frequency_cm-1": 124, "symmetry": "B3u", "allowed_in": "infrared", "gruneisen_parameter": 1.1, "slope_cm-1_per_GPa": 6.0, "kinetic_energy_and_motion": "As 84%"}, {"frequency_cm-1": 135, "symmetry": "B3g", "allowed_in": "Raman", "gruneisen_parameter": 0.2, "slope_cm-1_per_GPa": 1.5, "kinetic_energy_and_motion": "As 84%"}, {"frequency_cm-1": 135, "symmetry": "B2g", "allowed_in": "Raman", "gruneisen_parameter": 0.2, "slope_cm-1_per_GPa": 1.2, "kinetic_energy_and_motion": "As 82%, Si 17%"}, {"frequency_cm-1": 189, "symmetry": "B1g", "allowed_in": "Raman", "gruneisen_parameter": 0.36, "slope_cm-1_per_GPa": 3.0, "kinetic_energy_and_motion": "As 90%"}, {"frequency_cm-1": 193, "symmetry": "Au", "allowed_in": "neither Raman nor infrared", "gruneisen_parameter": 0.52, "slope_cm-1_per_GPa": 4.3, "kinetic_energy_and_motion": "As 99%"}, {"frequency_cm-1": 221, "symmetry": "Ag", "allowed_in": "Raman", "gruneisen_parameter": 0.6, "slope_cm-1_per_GPa": 5.7, "kinetic_energy_and_motion": "As 100%"}, {"frequency_cm-1": 321, "symmetry": "B2g", "allowed_in": "Raman", "gruneisen_parameter": 0.56, "slope_cm-1_per_GPa": 7.8, "kinetic_energy_and_motion": "Si 83%, As 17%; stretches Si–As"}, {"frequency_cm-1": 323, "symmetry": "B3g", "allowed_in": "Raman", "gruneisen_parameter": 0.52, "slope_cm-1_per_GPa": 7.3, "kinetic_energy_and_motion": "Si 85%; stretches Si–As"}, {"frequency_cm-1": 344, "symmetry": "B1u", "allowed_in": "infrared", "gruneisen_parameter": 0.51, "slope_cm-1_per_GPa": 7.6, "kinetic_energy_and_motion": "Si 84%, As 16%; stretches Si–As"}, {"frequency_cm-1": 376, "symmetry": "B3u", "allowed_in": "infrared", "gruneisen_parameter": 0.46, "slope_cm-1_per_GPa": 7.6, "kinetic_energy_and_motion": "Si 81%, As 19%; stretches Si–As"}, {"frequency_cm-1": 397, "symmetry": "B2u", "allowed_in": "infrared", "gruneisen_parameter": 0.5, "slope_cm-1_per_GPa": 8.6, "kinetic_energy_and_motion": "Si 81%, As 18%; stretches Si–As"}, {"frequency_cm-1": 415, "symmetry": "B1g", "allowed_in": "Raman", "gruneisen_parameter": 0.5, "slope_cm-1_per_GPa": 9.1, "kinetic_energy_and_motion": "Si 91%; stretches Si–As"}], "bulk_modulus_GPa": 23, "percent_change_of_axes_for_1_percent_of_volume": {"a": 0.44, "b": 0.35, "c": 0.21}}, "ground_state": {"method": "r²SCAN+rVV10", "program": "dft", "energy_above_hull_meV_per_atom": 0, "magnetic_order": "none"}, "notes_on_the_results": {"notes": ["In its harmonic spectrum, by frozen waves, a mode at Γ or on the zone's boundary is too soft, beside the calculation's noise, to be sure of its frequency or that it's real."]}, "run_times": {"this_property": ["r²SCAN+rVV10 relaxation in a fixed cell, 6 runs (10 atoms, 135 k-points): from 9 s (3 steps) to 14 s (4 steps) on 16 vCPUs (AMD EPYC), summing to 67 s.", "r²SCAN+rVV10 finite-difference Γ-point phonons with their ground state, 3 runs (10 atoms, 48 k-points): 53 to 73 s each on 16 vCPUs (Intel Xeon), summing to 3.0 min.", "Together these used 67 vCPU-minutes."]}}